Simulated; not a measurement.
{"material": "amorphous Hf₂Si₂O₅N₂", "defect": "Cl in place of O", "method": "These results are calculated by density functional theory, in the hybrid HSE06 unless a key names another functional. The film is modelled by 6 periodic cells, with no surface, which were chosen from 12 for a low energy, a wide gap and few dangling bonds. First the learned potential PET-MAD-S 1.6 quenched them from the melt at about 70 K/ps, with springs to keep hot anions from pairing. r²SCAN then aged each by keeping whichever of over 100 local disturbances lowered it, and r²SCAN+rVV10 relaxed it to zero stress. Plain r²SCAN then relaxed its atoms once more. Each site is a random O atom of a cell. The film only relaxes about the defect, and isn't melted or annealed with it, so an impurity that was there during growth may be bonded otherwise. Our plane-wave PAW DFT code relaxed each charge at fixed volume and spin, first in r²SCAN (500 eV) from distorted starts and from the neighbouring charges' structures, and then in HSE06 (450 eV) from the best of those, at Γ. Spin–orbit coupling and zero-point motion are left out. Charged cells have Kumagai and Oba's correction, and vertical levels that of Gake et al., both in our own code, with the film's dielectric constants from perturbation theory in r²SCAN, at Γ in one to three of its cells.", "known_error": "In our tests, mostly on vacancies, H and main-group guests in oxides and nitrides, a site's thermodynamic level in HSE06 moved by 0.05 eV in VASP at the same structures (root mean square), by 0.2 in a cell four times as large, and by 0.2 with 60% more starts, which moved a mean of six sites by 0.1. Most hardly moved, and a few by 1 eV or more. Those starts moved HSE06's vertical levels by 0.4 eV, and formation energies in both HSE06 and r²SCAN by 0.2, apart from two sites in Si₃N₄. Where we compared them, HSE06's gaps of such cells lay from about 1.5 eV under measured ones (SiO₂ and AlN) to about 1 over (Nb₂O₅), so whether a level near an edge is in a real film's gap isn't settled.", "check_against_measurements": "We found no measured level of an identified defect in an amorphous nitride. In HSE06, eleven vertical levels in amorphous oxides were 0.9 eV from measured absorption, photoemission and detrapping energies (root mean square), which misses our bar of 0.6, though an absorption also has the attraction that these leave out. The error in a change was 1.2 eV, against 2.1 for predicting none. HSE06's thermodynamic levels in two silicate glasses failed against redox potentials in melts: under 80% of pairs were in order, and changes were worse than predicting none. A melt compensates each charge and these cells don't, and the errors follow the defect's charge, by about 1 eV for each unit.", "definitions": "A level is the Fermi level at which two relaxed charges are equal in energy, whatever barrier lies between them. A vertical level keeps the atoms of its first charge, and has no attraction between electron and hole. Each method's edges are its own highest filled and lowest empty levels of the same cell with nothing added. They can be tail states, and they and the film's own traps can lie on the miscoordinated atoms that a fast quench leaves. U is the level at which a charge gains an electron less that at which it loses one. It is given only at sites where every carrier is on or beside the defect, so its mean needn't be the difference of the mean levels. A carrier counts as spread if under about half of it lies in a sphere of 15 atoms' volume. So small a cell can't hold a shallow, hydrogen-like state. A state with no unpaired electron is spin-restricted. Each method has its own state of each charge, which is the lowest that it found, except that one with a spread carrier has to be 0.7 eV lower to count, and one with a carrier trapped elsewhere 0.5 eV. Charges that weren't tried can be lower, as the film itself can trap further carriers. A bond is any contact within 0.45 Å of the covalent radii's sum that no third atom bridges at over 80°. Formation energies have the Fermi level at the method's own valence edge, and exchange atoms with Cl₂ molecules and O₂ molecules. They leave out what the glass itself gained, where undoing the defect shows a gain. An atom's spin or share is that in its Voronoi cell.", "charges_tried": ["+1", "0", "−1"], "site": "4 of 6", "place_angstrom": [4.41, 1.54, 3.95], "bonds_of_the_O_that_was_there_in_r2scan": "Si at 1.60, Hf at 2.01 Å", "the_host_cells_atoms_by_number_of_bonds_in_r2scan": {"Hf": {"5": 7, "6": 10, "7": 2, "9": 1}, "N": {"3": 12, "4": 8}, "O": {"2": 21, "3": 29}, "Si": {"4": 19, "5": 1}}, "structure_before_relaxing_made_from_the_r2scan_host": {"lattice_angstrom": [[10.876, -0.064, -0.208], [-0.064, 11.077, -0.252], [-0.207, -0.256, 11.695]], "positions_angstrom": {"Hf1": [4.78, 10.76, 4.33], "Hf2": [4.6, 4.97, 7.13], "Hf3": [8.33, 6.34, 6.22], "Hf4": [5.16, 3.08, 9.85], "Hf5": [0.09, 10.51, 6.63], "Hf6": [8.18, 7.62, 2.85], "Hf7": [7.34, 10.61, 2.22], "Hf8": [6.65, -0.38, 10.93], "Hf9": [1.3, 1.28, 0.93], "Hf10": [2.22, 3.99, 10.44], "Hf11": [4.92, 8.63, 1.07], "Hf12": [3.78, 6.69, 9.64], "Hf13": [10.32, 2.46, 8.62], "Hf14": [0.69, 7.73, 10.58], "Hf15": [10.52, 0.1, 3.29], "Hf16": [7.01, 2.77, 0.82], "Hf17": [1.5, 6.82, 6.31], "Hf18": [8.03, 11.08, 7.68], "Hf19": [4.77, 5.28, 1.6], "Hf20": [4.99, 7.99, 6.64], "N21": [1.23, 8.74, 6.93], "N22": [5.94, 4.15, 11.49], "N23": [5.22, 6.91, -0.14], "N24": [10.38, 5.94, 6.03], "N25": [1.42, 2.44, 9.31], "N26": [2.34, 0.2, 10.92], "N27": [2.92, 3.88, 3.04], "N28": [2.6, 6.42, 4.58], "N29": [2.5, 8.68, 9.62], "N30": [9.64, 3.83, 10.02], "N31": [3.97, 4.68, 9.17], "N32": [8.99, 10.16, 6.06], "N33": [3.35, 6.75, 7.4], "N34": [7.63, 6.15, 10.36], "N35": [4.21, 8.77, 4.86], "N36": [0.73, 7.76, 0.91], "N37": [2.93, 9.2, 0.6], "N38": [7.1, 5.98, 1.68], "N39": [9.95, 5.52, 0.33], "N40": [0.99, 3.45, 0.55], "O41": [8.0, 5.79, 4.16], "O42": [3.06, 1.56, 1.74], "O43": [8.05, 7.36, 7.91], "O44": [10.43, 0.84, 11.08], "O45": [8.97, 2.98, 0.71], "O46": [1.92, 6.05, 10.22], "O47": [5.91, 6.26, 6.28], "O48": [10.16, 6.56, 9.58], "O49": [6.83, 10.48, 4.31], "O50": [2.95, 5.06, 0.72], "O51": [0.26, 1.72, 2.59], "O52": [1.83, -0.13, 8.32], "O53": [3.73, 4.13, 5.65], "O54": [3.91, 1.2, 8.81], "O55": [4.19, 7.27, 2.45], "O56": [6.6, 0.81, 1.16], "O57": [8.64, 1.17, 3.49], "O58": [5.48, 5.11, 3.51], "O59": [5.2, 10.19, 2.43], "O60": [0.64, 0.15, 5.17], "O61": [4.99, 0.52, 6.43], "O62": [2.11, 8.69, 3.16], "O63": [3.95, 9.69, 7.68], "O64": [9.67, 3.47, 4.57], "O65": [7.55, 3.47, 2.97], "O66": [4.72, 9.78, 11.01], "O67": [9.97, 7.06, 2.67], "O68": [0.77, 10.41, 1.72], "O69": [10.16, 0.51, 8.09], "O70": [6.14, -0.03, 8.81], "O71": [5.58, 7.3, 8.75], "O72": [7.81, 8.03, 4.84], "O73": [7.32, 2.53, 5.41], "O74": [7.0, 8.71, 1.55], "O75": [5.14, 3.16, 1.84], "O76": [10.6, 3.35, 6.96], "O77": [6.58, 9.43, 6.66], "O78": [10.43, 9.32, 10.37], "O79": [1.26, 4.31, 5.27], "O80": [3.6, 2.69, 10.92], "O81": [8.03, 4.54, 6.93], "O82": [9.02, 9.62, 2.91], "O83": [6.49, 1.7, 10.66], "O84": [7.12, 8.82, 10.09], "O85": [5.87, 3.34, 7.69], "O86": [8.47, -0.17, 9.84], "O87": [0.91, 5.44, 2.44], "O88": [8.6, 10.68, 0.28], "O89": [8.11, 2.01, 7.83], "Si90": [10.18, 3.81, 0.02], "Si91": [-0.07, 6.49, 1.67], "Si92": [9.51, 10.56, 10.77], "Si93": [2.67, 4.69, 4.55], "Si94": [1.86, 4.35, 1.74], "Si95": [8.36, 2.63, 4.15], "Si96": [4.78, 0.11, 7.95], "Si97": [7.03, 5.05, 3.13], "Si98": [7.62, 9.53, 5.4], "Si99": [3.04, 9.82, 10.88], "Si100": [2.33, 9.36, 8.07], "Si101": [9.25, 5.5, 10.38], "Si102": [1.62, 9.0, 1.64], "Si103": [3.32, 7.76, 3.81], "Si104": [7.16, 7.45, 9.27], "Si105": [10.62, 4.28, 5.64], "Si106": [7.31, 3.11, 6.94], "Si107": [6.72, 6.01, -0.08], "Si108": [2.34, 1.04, 9.47], "Si109": [3.94, 2.45, 2.72], "Cl110": [4.41, 1.54, 3.95]}}, "gap_in_hse06_ev": 4.31, "gap_in_r2scan_ev": 3.32, "levels": [{"charges": "+1/0", "above_valence_edge_in_hse06_ev": 3.26, "below_conduction_edge_in_hse06_ev": 1.05, "above_valence_edge_in_r2scan_ev": 2.58, "notes_on_hse06": ["Here a carrier lies mainly on the film's atoms beyond the defect's first neighbours at charge 0, in a trap that the film has anyway or that the defect made."]}, {"charges": "0/−1", "above_valence_edge_in_hse06_ev": 3.34, "below_conduction_edge_in_hse06_ev": 0.97, "above_valence_edge_in_r2scan_ev": 2.67, "notes_on_hse06": ["Here a carrier lies mainly on the film's atoms beyond the defect's first neighbours at charge 0 and −1, in a trap that the film has anyway or that the defect made."]}], "states_in_hse06": [{"charge": "+1", "unpaired_electrons": 0, "lowest_of_the_charges_tried_at_fermi_levels": "below 3.26 eV", "formation_energy_in_hse06_ev": 0.46, "formation_energy_in_r2scan_ev": 1.08, "correction_included_in_hse06_ev": 0.19, "bonds_of_the_added_Cl": "Si at 2.04, Hf at 2.66 Å", "unpaired_electrons_tried_in_either_method": [0], "starts": {"HSE06": 1, "r²SCAN": 8}, "largest_force_ev_per_angstrom": 0.019, "relaxed_positions_of_atoms_that_moved_over_0.15_angstrom": {"Hf1": [4.92, 10.44, 4.44], "Hf3": [8.4, 6.14, 6.18], "Hf9": [1.36, 1.35, 1.07], "Hf18": [8.03, 10.83, 7.94], "N22": [6.02, 4.22, 11.3], "N24": [10.47, 5.78, 6.04], "N27": [2.95, 4.03, 2.89], "N32": [9.0, 10.03, 6.26], "N34": [7.68, 6.37, 10.36], "N35": [4.26, 8.59, 4.87], "O42": [3.19, 1.45, 1.92], "O43": [8.05, 7.22, 7.78], "O44": [10.41, 0.62, 11.56], "O49": [6.92, 10.3, 4.34], "O50": [2.97, 5.14, 0.58], "O51": [0.4, 1.78, 2.75], "O53": [3.52, 4.15, 5.65], "O56": [6.75, 0.9, 1.19], "O69": [10.15, 0.44, 8.25], "O72": [7.94, 7.94, 4.92], "O74": [6.93, 8.67, 1.7], "O75": [5.13, 3.27, 1.64], "O76": [10.69, 3.15, 6.81], "O78": [10.29, 9.32, 10.22], "O79": [1.14, 4.08, 4.9], "O81": [8.08, 4.37, 6.97], "O83": [6.33, 1.71, 10.7], "O84": [7.43, 9.14, 9.44], "O86": [8.47, 0.27, 10.1], "O87": [0.97, 5.59, 2.33], "O88": [8.43, 10.36, 0.24], "O89": [8.07, 1.84, 7.82], "Si94": [1.87, 4.49, 1.61], "Si98": [7.69, 9.41, 5.5], "Si104": [7.24, 7.55, 9.14], "Si105": [10.65, 4.14, 5.54], "Si109": [3.96, 2.65, 2.55], "Cl110": [4.72, 1.98, 4.32]}}, {"charge": "0", "unpaired_electrons": 1, "carriers": "some trapped elsewhere in the film", "lowest_of_the_charges_tried_at_fermi_levels": "above 3.26 eV and below 3.34 eV", "formation_energy_in_hse06_ev": 3.73, "formation_energy_in_r2scan_ev": 3.66, "bonds_of_the_added_Cl": "Si at 2.03, Hf at 2.83 Å", "atoms_with_most_spin": [{"atom": "Hf11", "spin": 0.24, "from_the_added_atom_angstrom": 5.2, "bonds": "N at 2.11, O at 2.12, O at 2.16, O at 2.21, O at 2.21, N at 2.22 Å"}, {"atom": "Hf8", "spin": 0.23, "from_the_added_atom_angstrom": 5.5, "bonds": "O at 2.02, O at 2.06, O at 2.12, O at 2.17, O at 2.18, O at 2.30, O at 2.62 Å"}, {"atom": "Hf7", "spin": 0.15, "from_the_added_atom_angstrom": 4.0, "bonds": "O at 2.00, O at 2.13, O at 2.15, O at 2.17, O at 2.19, O at 2.21, O at 2.36 Å"}], "other_minima": [{"uncorrected_energy_over_this_in_hse06_ev": 0.33, "unpaired_electrons": 1}, {"uncorrected_energy_over_this_in_hse06_ev": 0.85, "unpaired_electrons": 1, "carriers": "on or beside the defect"}], "unpaired_electrons_tried_in_either_method": [1], "starts": {"HSE06": 3, "r²SCAN": 13}, "largest_force_ev_per_angstrom": 0.019, "relaxed_positions_of_atoms_that_moved_over_0.15_angstrom": {"Hf1": [5.12, 10.28, 4.55], "Hf2": [4.42, 4.83, 7.09], "Hf3": [8.43, 6.15, 6.17], "Hf4": [5.12, 2.93, 9.67], "Hf5": [0.05, 10.59, 6.87], "Hf6": [8.47, 7.79, 3.09], "Hf8": [6.58, -0.35, 11.14], "Hf9": [1.39, 1.37, 1.1], "Hf10": [2.13, 4.03, 10.29], "Hf11": [5.06, 8.76, 1.05], "Hf13": [10.25, 2.61, 8.46], "Hf15": [10.66, 0.29, 3.31], "Hf16": [7.08, 3.03, 0.67], "Hf18": [8.12, 11.0, 8.21], "Hf19": [4.77, 5.49, 1.6], "Hf20": [4.93, 7.81, 6.73], "N22": [6.24, 4.11, 10.83], "N24": [10.49, 5.81, 6.02], "N27": [3.02, 4.04, 2.86], "N30": [9.75, 4.04, 9.89], "N32": [8.92, 10.09, 6.58], "N34": [7.7, 6.44, 10.34], "N35": [4.21, 8.53, 4.89], "N36": [0.62, 8.08, 0.9], "N38": [7.0, 5.45, 1.39], "N39": [10.07, 5.71, 0.19], "O42": [3.26, 1.51, 1.8], "O43": [7.97, 7.24, 7.73], "O44": [10.2, 0.3, 12.37], "O45": [9.06, 3.15, 0.56], "O47": [5.78, 6.07, 6.35], "O48": [10.18, 6.74, 9.41], "O49": [7.16, 10.27, 4.32], "O50": [3.13, 4.95, 0.48], "O51": [0.66, 1.92, 2.87], "O53": [3.42, 4.03, 5.66], "O56": [7.01, 0.99, 1.25], "O59": [5.28, 10.24, 2.55], "O60": [0.39, 0.19, 5.36], "O61": [4.72, 0.42, 6.32], "O62": [2.07, 8.54, 3.21], "O64": [9.48, 3.57, 4.54], "O67": [10.07, 6.86, 2.68], "O68": [1.17, 10.57, 2.05], "O69": [10.17, 0.6, 8.38], "O70": [6.15, 0.12, 8.61], "O71": [5.58, 7.44, 8.82], "O72": [8.28, 8.02, 5.09], "O73": [7.37, 2.36, 5.48], "O74": [6.95, 8.41, 2.02], "O75": [5.16, 3.34, 1.53], "O76": [10.78, 3.18, 6.71], "O77": [6.3, 9.31, 6.35], "O78": [10.32, 9.43, 10.27], "O79": [1.07, 4.12, 4.71], "O80": [3.39, 2.49, 10.64], "O81": [8.06, 4.39, 6.97], "O82": [9.25, 9.65, 2.86], "O83": [6.11, 1.58, 10.8], "O84": [7.4, 9.2, 9.41], "O85": [5.79, 3.23, 7.59], "O86": [8.52, 0.31, 10.42], "O87": [1.21, 5.72, 2.14], "O88": [8.33, 10.0, 0.28], "O89": [8.1, 1.98, 7.98], "Si90": [10.24, 4.0, -0.1], "Si91": [0.02, 6.66, 1.56], "Si92": [9.37, 10.39, 11.13], "Si93": [2.55, 4.65, 4.43], "Si94": [1.96, 4.46, 1.54], "Si98": [7.76, 9.46, 5.63], "Si101": [9.3, 5.7, 10.26], "Si102": [1.71, 9.08, 1.73], "Si104": [7.21, 7.6, 9.12], "Si105": [10.67, 4.18, 5.46], "Si107": [6.74, 5.94, -0.3], "Si108": [2.41, 1.21, 9.66], "Si109": [4.04, 2.68, 2.48], "Cl110": [4.87, 1.95, 4.19]}}, {"charge": "−1", "unpaired_electrons": 0, "carriers": "some trapped elsewhere in the film", "lowest_of_the_charges_tried_at_fermi_levels": "above 3.34 eV", "formation_energy_in_hse06_ev": 7.07, "formation_energy_in_r2scan_ev": 6.33, "correction_included_in_hse06_ev": 0.09, "bonds_of_the_added_Cl": "Si at 2.02, Hf at 2.90 Å", "trapped_pairs": [{"what": "a pair of electrons", "mainly_on": [{"atom": "Hf8", "share": 0.24, "from_the_added_atom_angstrom": 5.4, "bonds": "O at 2.06, O at 2.07, O at 2.14, O at 2.18, O at 2.21, O at 2.26 Å"}, {"atom": "Hf11", "share": 0.22, "from_the_added_atom_angstrom": 5.1, "bonds": "O at 2.09, N at 2.15, O at 2.17, O at 2.20, N at 2.28, O at 2.31 Å"}, {"atom": "Hf7", "share": 0.18, "from_the_added_atom_angstrom": 4.0, "bonds": "O at 1.99, O at 2.14, O at 2.17, O at 2.18, O at 2.22, O at 2.27, O at 2.54 Å"}]}], "other_minima": [{"uncorrected_energy_over_this_in_hse06_ev": 0.43, "unpaired_electrons": 2}], "unpaired_electrons_tried_in_either_method": [0, 2], "starts": {"HSE06": 2, "r²SCAN": 29}, "largest_force_ev_per_angstrom": 0.016, "relaxed_positions_of_atoms_that_moved_over_0.15_angstrom": {"Hf1": [5.1, 10.23, 4.54], "Hf2": [4.42, 4.82, 7.11], "Hf3": [8.44, 6.18, 6.17], "Hf4": [5.15, 2.88, 9.67], "Hf5": [0.02, 10.57, 6.91], "Hf6": [8.5, 7.81, 3.11], "Hf7": [7.4, 10.46, 2.11], "Hf8": [6.6, -0.45, 11.24], "Hf9": [1.43, 1.36, 1.13], "Hf10": [2.16, 4.02, 10.3], "Hf11": [5.11, 8.8, 1.02], "Hf13": [10.27, 2.62, 8.47], "Hf15": [10.66, 0.28, 3.35], "Hf16": [7.1, 3.0, 0.65], "Hf18": [8.07, 11.06, 8.24], "Hf19": [4.8, 5.5, 1.6], "Hf20": [4.91, 7.79, 6.73], "N22": [6.29, 4.08, 10.79], "N24": [10.51, 5.83, 6.03], "N27": [3.03, 4.02, 2.87], "N30": [9.77, 4.04, 9.9], "N32": [8.87, 10.12, 6.61], "N34": [7.71, 6.44, 10.33], "N35": [4.18, 8.48, 4.9], "N36": [0.61, 8.08, 0.91], "N38": [7.02, 5.42, 1.37], "N39": [10.09, 5.71, 0.19], "O42": [3.31, 1.5, 1.83], "O43": [7.97, 7.27, 7.73], "O44": [10.27, 0.35, 12.27], "O45": [9.08, 3.15, 0.56], "O47": [5.78, 6.06, 6.35], "O48": [10.2, 6.74, 9.41], "O49": [7.14, 10.28, 4.31], "O50": [3.15, 4.93, 0.49], "O51": [0.68, 1.91, 2.89], "O53": [3.42, 4.02, 5.66], "O56": [7.1, 1.02, 1.28], "O57": [8.79, 1.2, 3.55], "O60": [0.38, 0.18, 5.4], "O61": [4.46, 0.37, 6.21], "O62": [2.07, 8.53, 3.2], "O64": [9.47, 3.64, 4.56], "O67": [10.07, 6.82, 2.69], "O68": [1.16, 10.56, 2.06], "O69": [10.16, 0.62, 8.39], "O70": [6.14, 0.24, 8.31], "O72": [8.3, 8.05, 5.11], "O73": [7.41, 2.38, 5.52], "O74": [6.94, 8.34, 2.08], "O75": [5.18, 3.34, 1.51], "O76": [10.79, 3.2, 6.72], "O77": [6.26, 9.29, 6.3], "O78": [10.35, 9.42, 10.23], "O79": [1.07, 4.11, 4.72], "O80": [3.41, 2.47, 10.64], "O82": [9.27, 9.65, 2.88], "O83": [6.09, 1.51, 10.8], "O84": [7.32, 9.22, 9.41], "O85": [5.8, 3.23, 7.59], "O86": [8.52, 0.29, 10.43], "O87": [1.23, 5.72, 2.14], "O88": [8.44, 9.97, 0.3], "O89": [8.13, 2.05, 8.03], "Si90": [10.26, 4.0, -0.09], "Si91": [0.03, 6.66, 1.57], "Si92": [9.42, 10.4, 11.11], "Si93": [2.56, 4.63, 4.44], "Si94": [1.98, 4.46, 1.55], "Si96": [4.65, 0.11, 7.76], "Si98": [7.73, 9.49, 5.63], "Si101": [9.31, 5.7, 10.26], "Si102": [1.72, 9.08, 1.72], "Si103": [3.27, 7.6, 3.79], "Si104": [7.2, 7.61, 9.12], "Si105": [10.68, 4.21, 5.47], "Si107": [6.75, 5.91, -0.32], "Si108": [2.42, 1.2, 9.66], "Si109": [4.08, 2.68, 2.48], "Cl110": [4.98, 1.98, 4.16]}}]}